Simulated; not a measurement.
{"formula": "CsUO2(SeO3)Cl", "space_group": "P2_1/c", "property": "surface energy and band edges", "of": {"face": "(0 1 0)", "termination": "half a plane of Cs, with O at 0.47 Å, Cl at 1.15 Å, 2 O at 1.44 Å, USe at 1.79 Å, O at 2.17 Å, O at 2.55 Å, O at 2.91 Å, O at 3.30 Å, USe at 3.68 Å, 2 O at 4.03 Å, Cl at 4.32 Å, O at 5.00 Å, 2 Cs at 5.50 Å and O at 6.00 Å beneath it as cut"}, "method": {"name": "r²SCAN on a slab, with HSE06 for the band edges that are marked so", "program": "dft", "known_error": "In our tests on ten faces, ionisation energies were on average 0.4 eV off in HSE06 and 0.8 in r²SCAN, and up to 1.1 and 1.7 too low (MgO), and seven faces' affinities 0.3 and 0.4 eV off on average, and up to 0.9 and 1.2; the surface energy is untested."}, "notes": ["The band edges are the crystal's own, and leave out the face's states in the gap.", "The cut leaves half of one plane on each side, and a face that ends in a whole plane can have very different values.", "The cut breaks 5.6 Cs–Cl (3.53 to 3.65 Å), 5.6 Cs–O (3.12 to 3.27 Å) and 2.8 U–O (2.40 Å) bonds per nm², for the two new faces together.", "The slab is bare and stoichiometric. A learned potential (PET-OMat) chose its cut and starting positions, from which r²SCAN relaxed it, with its middle held. A reconstruction may have been missed.", "The remaining notes are on the crystal's structure and ground state.", "Where empty 5f levels set the gap, that in r²SCAN can be far narrower than a hybrid functional's, and we haven't tested it against measurement.", "With spin–orbit coupling a gap in r²SCAN is usually too narrow, so it needn't be nearer the real one than the gap without."], "caution": "The crystal's structure or ground state is in some doubt; see the notes after the results.", "structure": {"cell": {"a": 6.58, "b": 11.068, "c": 12.471, "beta": 119.07}, "sites": [["Cs", "4e", 0.0838, 0.003, 0.3147], ["U", "4e", 0.4105, 0.1659, 0.0537], ["Se", "4e", 0.1889, 0.6634, 0.5326], ["Cl", "4e", 0.3633, 0.1069, 0.617], ["O", "4e", 0.0887, 0.1327, 0.0787], ["O", "4e", 0.211, 0.1989, 0.8959], ["O", "4e", 0.2817, 0.7337, 0.966], ["O", "4e", 0.3354, 0.5453, 0.5096], ["O", "4e", 0.3945, 0.6331, 0.2892]], "relaxed_in": "r²SCAN", "starting_structure": "a measured one from the Crystallography Open Database", "slab": {"atoms": 72, "thickness_A": 22.1, "surface_cell": {"a": 6.58, "b": 10.91, "gamma": 87.3}}}, "values": {"surface_energy_J_per_m2": 0.3, "ionisation_energy_eV": 6.68, "electron_affinity_eV": 4.23, "ionisation_energy_hse06_eV": 7.42, "electron_affinity_hse06_eV": 3.32, "gap_at_face_eV": 2.3, "filled_surface_states_above_valence_top_eV": 0.15, "tensile_surface_stress_averaged_over_directions_N_per_m": 0.6, "outer_atoms_move_out_from_slab_middle_A": {"Cs": -0.59}}, "ground_state": {"method": "r²SCAN", "program": "dft", "energy_above_hull_meV_per_atom": 0, "magnetic_order": "none"}, "notes_on_the_results": {"notes": ["The band edges in HSE06 rest on its gap for the crystal, of 4.10 eV. Spin–orbit coupling, which is left out, may narrow this gap, as it does those of UO₃'s forms by 0.4 to 1.0 eV (Wei et al., 2025). Without it, HSE06's gaps for four of those are 0.3 to 1.3 eV wider than the measured ones. A uranyl group also absorbs light from about 2.5 eV (Skrodzki et al., 2018, Sci. Rep. 8, 11629), by an excitation within the group, which a band gap leaves out.", "The values leave out spin–orbit coupling, which takes the crystal's gap from 2.45 to 2.18 eV, and can move both band edges.", "Another cut of this face gives 0.26 J/m².", "The remaining notes are on the crystal's structure and ground state.", "The ground state's band edges weren't searched for again with spin–orbit coupling, so its gap with that may be too wide."]}, "run_times": {"this_property": ["The learned potential PET-OMat, first guess at the structure, which DFT may not use (36 atoms): 17 s on 4 vCPUs (AMD EPYC).", "The learned potential PET-OMat, screening and relaxations of candidate slabs, 4 runs: from 13 s (at most 200 atoms) to 17 min (at most 128 atoms, 13 faces) on 16 vCPUs (AMD EPYC), summing to 23 min.", "r²SCAN relaxation in a fixed cell, 8 runs (6 k-points, cell with vacuum): from 48 s (36 atoms, 7 steps) to 1.8 min (72 atoms, 12 steps) on 16 vCPUs, summing to 9.5 min.", "r²SCAN single point, 13 runs: from 11 s (36 atoms, 24 k-points) to 2.7 min (108 atoms, 8 k-points, cell with vacuum) on 16 vCPUs, summing to 8.8 min.", "r²SCAN single point, 2 runs (36 atoms, 4 k-points, cell with vacuum): 82 to 91 s each on 4 vCPUs (Intel Xeon).", "r²SCAN single point with band energies, 4 runs (8 k-points, cell with vacuum): from 52 s to 3.2 min (both of those: 72 atoms, bands at 17 k-points) on 16 vCPUs, summing to 8.5 min.", "r²SCAN single point with band energies, 2 runs (36 atoms, bands at 1 k-point): 20 s (8 k-points) and 22 s (12 k-points) on 4 vCPUs (AMD EPYC).", "HSE06 single point with band energies (36 atoms, 12 k-points, bands at 1 k-point): 5.1 min on 32 vCPUs (Intel Xeon).", "HSE06 single point (72 atoms, 2 k-points, cell with vacuum): 80 min on 32 vCPUs (Intel Xeon).", "HSE06 single point, 3 runs (36 atoms, 4 k-points, cell with vacuum): 8.6 to 27 min each on 16 vCPUs, summing to 57 min.", "Together these used 74 vCPU-hours.", "These runs were for 4 cuts of its faces together."]}}